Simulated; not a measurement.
{"series": "Responses to fields and strains: Hf0.5Zr0.5O2 with n Ti on cation sites, in a cell of 32 formula units, as a (001) film at -2% strain", "what_changes": "the number n", "about": "These values are gathered from the members' own records, and the series may have further members that aren't given here. A pair of members is compared in the methods that have both. The methods disagree on it if two put it in opposite orders, each by more than any stated margin, and it's otherwise too close to tell if one is within that margin. Signs are counted likewise. A percentage is null where the mean size is within the margin. Agreement between methods doesn't show that they're right.", "quantities": [{"quantity": "the polar phase's static permittivity normal to the film", "methods_and_checks": ["DFT, for one domain at 0 K, from structures that the learned potential PET-MAD proposed. Each functional has its own relaxations. Against measurements, the static permittivity of stress-free cells in r²SCAN+rVV10 had errors of −31 to +145% (8 values) in HfO2 and its alloys and −11 to +27% (6 values) in ZrO2 and its alloys."], "members": [{"member": "n = 0 (Hf16Zr16O64)", "r²SCAN+rVV10": 22.9, "r²SCAN": 23.4, "PBEsol": 23.7, "LDA": 22.4}, {"member": "n = 2 (Hf15Zr15Ti2O64)", "r²SCAN+rVV10": 24.5, "r²SCAN": 25.4, "PBEsol": 25.2, "LDA": 23.5}, {"member": "n = 4 (Hf14Zr14Ti4O64)", "r²SCAN+rVV10": 26.5, "r²SCAN": 28.5, "PBEsol": 27.0, "LDA": 24.7}], "agreement": {"margin": 0.2, "all methods": {"on_each_member's_sign": {"agree": 3, "disagree": 0}, "on_each_pair's_order": {"agree": 3, "disagree": 0}}, "r²SCAN against r²SCAN+rVV10": {"on_each_member's_sign": {"agree": 3, "disagree": 0}, "on_each_pair's_order": {"agree": 3, "disagree": 0}, "mean_difference": 1.13, "mean_absolute_difference_as_percent_of_the_mean_size": 4.6, "mean_absolute_difference_in_changes_between_members_as_percent_of_their_mean_size": 41.7}, "PBEsol against r²SCAN+rVV10": {"on_each_member's_sign": {"agree": 3, "disagree": 0}, "on_each_pair's_order": {"agree": 3, "disagree": 0}, "mean_difference": 0.667, "mean_absolute_difference_as_percent_of_the_mean_size": 2.7, "mean_absolute_difference_in_changes_between_members_as_percent_of_their_mean_size": 8.3}, "LDA against r²SCAN+rVV10": {"on_each_member's_sign": {"agree": 3, "disagree": 0}, "on_each_pair's_order": {"agree": 3, "disagree": 0}, "mean_difference": -1.1, "mean_absolute_difference_as_percent_of_the_mean_size": 4.5, "mean_absolute_difference_in_changes_between_members_as_percent_of_their_mean_size": 36.1}}}, {"quantity": "the polar phase's e33, in C/m²", "methods_and_checks": ["DFT, for one domain at 0 K, from structures that the learned potential PET-MAD proposed. Each functional has its own relaxations. Signs are for an axis along the polarisation, as counted from the fluorite structure. This quantity wasn't checked against measurements in HfO2 or ZrO2."], "members": [{"member": "n = 0 (Hf16Zr16O64)", "r²SCAN+rVV10": -0.9, "r²SCAN": -0.71, "PBEsol": -0.82, "LDA": -1.05}, {"member": "n = 2 (Hf15Zr15Ti2O64)", "r²SCAN+rVV10": -0.87, "r²SCAN": -0.75, "PBEsol": -0.78, "LDA": -0.99}, {"member": "n = 4 (Hf14Zr14Ti4O64)", "r²SCAN+rVV10": -0.89, "r²SCAN": -0.99, "PBEsol": -0.78, "LDA": -0.94}], "agreement": {"margin": 0.015, "all methods": {"on_each_member's_sign": {"agree": 3, "disagree": 0}, "on_each_pair's_order": {"agree": 0, "disagree": 3}}, "r²SCAN against r²SCAN+rVV10": {"on_each_member's_sign": {"agree": 3, "disagree": 0}, "on_each_pair's_order": {"agree": 1, "disagree": 1, "too_close_to_tell": 1}, "mean_difference": 0.07, "mean_absolute_difference_as_percent_of_the_mean_size": 15.4, "mean_absolute_difference_in_changes_between_members_as_percent_of_their_mean_size": 966.7}, "PBEsol against r²SCAN+rVV10": {"on_each_member's_sign": {"agree": 3, "disagree": 0}, "on_each_pair's_order": {"agree": 1, "disagree": 0, "too_close_to_tell": 2}, "mean_difference": 0.0933, "mean_absolute_difference_as_percent_of_the_mean_size": 10.5, "mean_absolute_difference_in_changes_between_members_as_percent_of_their_mean_size": 100.0}, "LDA against r²SCAN+rVV10": {"on_each_member's_sign": {"agree": 3, "disagree": 0}, "on_each_pair's_order": {"agree": 1, "disagree": 1, "too_close_to_tell": 1}, "mean_difference": -0.107, "mean_absolute_difference_as_percent_of_the_mean_size": 12.0, "mean_absolute_difference_in_changes_between_members_as_percent_of_their_mean_size": 333.3}}}, {"quantity": "the polar phase's d33 with its plane clamped, in pm/V", "methods_and_checks": ["DFT, for one domain at 0 K, from structures that the learned potential PET-MAD proposed. Each functional has its own relaxations. Signs are for an axis along the polarisation, as counted from the fluorite structure. This quantity wasn't checked against measurements in HfO2 or ZrO2."], "members": [{"member": "n = 0 (Hf16Zr16O64)", "r²SCAN+rVV10": -2.13, "r²SCAN": -1.66, "PBEsol": -2.01, "LDA": -2.47}, {"member": "n = 2 (Hf15Zr15Ti2O64)", "r²SCAN+rVV10": -2.08, "r²SCAN": -1.8, "PBEsol": -1.94, "LDA": -2.36}, {"member": "n = 4 (Hf14Zr14Ti4O64)", "r²SCAN+rVV10": -2.18, "r²SCAN": -2.47, "PBEsol": -1.98, "LDA": -2.26}], "agreement": {"margin": 0.05, "all methods": {"on_each_member's_sign": {"agree": 3, "disagree": 0}, "on_each_pair's_order": {"agree": 0, "disagree": 3}}, "r²SCAN against r²SCAN+rVV10": {"on_each_member's_sign": {"agree": 3, "disagree": 0}, "on_each_pair's_order": {"agree": 1, "disagree": 0, "too_close_to_tell": 2}, "mean_difference": 0.153, "mean_absolute_difference_as_percent_of_the_mean_size": 16.3, "mean_absolute_difference_in_changes_between_members_as_percent_of_their_mean_size": 760.0}, "PBEsol against r²SCAN+rVV10": {"on_each_member's_sign": {"agree": 3, "disagree": 0}, "on_each_pair's_order": {"agree": 0, "disagree": 0, "too_close_to_tell": 3}, "mean_difference": 0.153, "mean_absolute_difference_as_percent_of_the_mean_size": 7.2, "mean_absolute_difference_in_changes_between_members_as_percent_of_their_mean_size": 80.0}, "LDA against r²SCAN+rVV10": {"on_each_member's_sign": {"agree": 3, "disagree": 0}, "on_each_pair's_order": {"agree": 0, "disagree": 1, "too_close_to_tell": 2}, "mean_difference": -0.233, "mean_absolute_difference_as_percent_of_the_mean_size": 11.0, "mean_absolute_difference_in_changes_between_members_as_percent_of_their_mean_size": 260.0}}}, {"quantity": "the tetragonal phase's static permittivity normal to the film, with its fourfold axis along the film's normal", "methods_and_checks": ["DFT, for one domain at 0 K, from structures that the learned potential PET-MAD proposed. Each functional has its own relaxations. Against measurements, the static permittivity of stress-free cells in r²SCAN+rVV10 had errors of −31 to +145% (8 values) in HfO2 and its alloys and −11 to +27% (6 values) in ZrO2 and its alloys."], "members": [{"member": "n = 0 (Hf16Zr16O64)", "r²SCAN+rVV10": 17.3, "r²SCAN": 17.2, "PBEsol": 18.5, "LDA": 18.8}, {"member": "n = 4 (Hf14Zr14Ti4O64)", "note": "In every method the tetragonal cell has distorted with the cell's own period, and only 29 to 39% of the Hf and Zr that could have eight bonds keep them. That can halve its permittivity.", "r²SCAN+rVV10": 19.7, "r²SCAN": 19.6, "PBEsol": 21.1, "LDA": 20.8}], "agreement": {"margin": 0.2, "all methods": {"on_each_member's_sign": {"agree": 2, "disagree": 0}, "on_each_pair's_order": {"agree": 1, "disagree": 0}}, "r²SCAN against r²SCAN+rVV10": {"on_each_member's_sign": {"agree": 2, "disagree": 0}, "on_each_pair's_order": {"agree": 1, "disagree": 0}, "mean_difference": -0.1, "mean_absolute_difference_as_percent_of_the_mean_size": 0.5, "mean_absolute_difference_in_changes_between_members_as_percent_of_their_mean_size": 0.0}, "PBEsol against r²SCAN+rVV10": {"on_each_member's_sign": {"agree": 2, "disagree": 0}, "on_each_pair's_order": {"agree": 1, "disagree": 0}, "mean_difference": 1.3, "mean_absolute_difference_as_percent_of_the_mean_size": 7.0, "mean_absolute_difference_in_changes_between_members_as_percent_of_their_mean_size": 8.3}, "LDA against r²SCAN+rVV10": {"on_each_member's_sign": {"agree": 2, "disagree": 0}, "on_each_pair's_order": {"agree": 1, "disagree": 0}, "mean_difference": 1.3, "mean_absolute_difference_as_percent_of_the_mean_size": 7.0, "mean_absolute_difference_in_changes_between_members_as_percent_of_their_mean_size": 16.7}}}, {"quantity": "the monoclinic phase's static permittivity normal to the film, with its long axis (when stress-free) along the film's normal and its twofold axis in the film's plane", "methods_and_checks": ["DFT, for one domain at 0 K, from structures that the learned potential PET-MAD proposed. Each functional has its own relaxations. Against measurements, the static permittivity of stress-free cells in r²SCAN+rVV10 had errors of −31 to +145% (8 values) in HfO2 and its alloys and −11 to +27% (6 values) in ZrO2 and its alloys."], "members": [{"member": "n = 0 (Hf16Zr16O64)", "r²SCAN+rVV10": 15.1, "r²SCAN": 15.4, "PBEsol": 15.6, "LDA": 14.9}, {"member": "n = 2 (Hf15Zr15Ti2O64)", "r²SCAN+rVV10": 15.8, "r²SCAN": 16.1, "PBEsol": 16.3, "LDA": 15.5}, {"member": "n = 4 (Hf14Zr14Ti4O64)", "r²SCAN+rVV10": 16.3, "r²SCAN": 16.6, "PBEsol": 16.8, "LDA": 15.9}], "agreement": {"margin": 0.2, "all methods": {"on_each_member's_sign": {"agree": 3, "disagree": 0}, "on_each_pair's_order": {"agree": 3, "disagree": 0}}, "r²SCAN against r²SCAN+rVV10": {"on_each_member's_sign": {"agree": 3, "disagree": 0}, "on_each_pair's_order": {"agree": 3, "disagree": 0}, "mean_difference": 0.3, "mean_absolute_difference_as_percent_of_the_mean_size": 1.9, "mean_absolute_difference_in_changes_between_members_as_percent_of_their_mean_size": 0.0}, "PBEsol against r²SCAN+rVV10": {"on_each_member's_sign": {"agree": 3, "disagree": 0}, "on_each_pair's_order": {"agree": 3, "disagree": 0}, "mean_difference": 0.5, "mean_absolute_difference_as_percent_of_the_mean_size": 3.2, "mean_absolute_difference_in_changes_between_members_as_percent_of_their_mean_size": 0.0}, "LDA against r²SCAN+rVV10": {"on_each_member's_sign": {"agree": 3, "disagree": 0}, "on_each_pair's_order": {"agree": 3, "disagree": 0}, "mean_difference": -0.3, "mean_absolute_difference_as_percent_of_the_mean_size": 1.9, "mean_absolute_difference_in_changes_between_members_as_percent_of_their_mean_size": 16.7}}}]}